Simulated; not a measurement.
{"formula": "(VO)3(C5H14N2)(HSeO3)4(SeO3)2", "space_group": "P1", "property": "a calculation that gave no result", "of": {"calculation": "magnetocrystalline anisotropy", "settings": {"functional": "r2SCAN", "self-consistent": false}}, "method": {"name": "magnetocrystalline anisotropy, for the crystal as relaxed in r²SCAN+U+rVV10 (U = 1 eV on V)", "program": "dft"}, "notes": ["The remaining notes are on the crystal's structure and ground state.", "r²SCAN+U+rVV10 can choose the wrong magnetic order, or give one to a crystal that really has none.", "A U can give moments to a compound with one d electron that really has none, as it does the metal SrVO₃, and VO₂, whose ions really pair."], "caution": "The crystal's structure or ground state is in some doubt; see the notes after the results.", "structure": {"cell": {"a": 7.931, "b": 8.846, "c": 9.074, "alpha": 94.06, "beta": 108.4, "gamma": 103}, "sites": [["N", "1a", -0.0011, 0.0005, 0.0004], ["N", "1a", 0.0796, 0.7396, 0.1537], ["H", "1a", 0.0261, 0.6494, 0.0586], ["H", "1a", 0.0476, 0.0921, 0.0933], ["H", "1a", 0.1051, 0.0651, 0.6062], ["H", "1a", 0.1004, 0.8523, 0.8793], ["H", "1a", 0.1181, 0.1423, 0.3866], ["H", "1a", 0.1338, 0.6924, 0.2528], ["H", "1a", 0.2597, 0.0334, 0.9787], ["H", "1a", 0.2935, 0.9464, 0.238], ["H", "1a", 0.3306, 0.8022, 0.1135], ["H", "1a", 0.5812, 0.8599, 0.0377], ["H", "1a", 0.6556, 1.0169, 0.9422], ["H", "1a", 0.7469, 0.0339, 0.1505], ["H", "1a", 0.7922, 0.7909, 0.9183], ["H", "1a", 0.8191, 0.7094, 0.1773], ["H", "1a", 0.9206, 0.6752, 0.5614], ["H", "1a", 0.8938, 0.5923, 0.7787], ["H", "1a", 0.9449, 0.045, 0.8993], ["H", "1a", 0.9803, 0.8893, 0.2756], ["V", "1a", 0.2678, 0.6151, 0.5808], ["V", "1a", 0.5027, 0.4321, 0.081], ["V", "1a", 0.7549, 0.1266, 0.5817], ["C", "1a", 0.1533, 0.936, 0.9877], ["C", "1a", 0.2296, 0.8611, 0.1304], ["C", "1a", 0.6983, 0.9534, 0.0401], ["C", "1a", 0.8468, 0.8788, 0.024], ["C", "1a", 0.9265, 0.8052, 0.1675], ["O", "1a", 0.026, 0.1542, 0.7069], ["O", "1a", 0.1065, 0.1985, 0.2951], ["O", "1a", 0.1474, 0.0147, 0.5242], ["O", "1a", 0.2156, 0.388, 0.6109], ["O", "1a", 0.2513, 0.5103, 0.346], ["O", "1a", 0.2605, 0.6955, 0.742], ["O", "1a", 0.3059, 0.3131, 0.1459], ["O", "1a", 0.3213, 0.8127, 0.4848], ["O", "1a", 0.3618, 0.2924, 0.8757], ["O", "1a", 0.471, 0.6005, 0.0516], ["O", "1a", 0.4831, 0.1129, 0.5266], ["O", "1a", 0.5395, 0.6283, 0.6372], ["O", "1a", 0.6546, 0.4629, 0.3052], ["O", "1a", 0.7034, 0.9276, 0.6745], ["O", "1a", 0.7199, 0.4092, 0.0313], ["O", "1a", 0.7571, 0.0519, 0.4161], ["O", "1a", 0.7731, 0.2283, 0.818], ["O", "1a", 0.8107, 0.3545, 0.5549], ["O", "1a", 0.8756, 0.7224, 0.6428], ["O", "1a", 0.9085, 0.5388, 0.8724], ["O", "1a", 0.9973, 0.5864, 0.4552], ["Se", "1a", 0.1659, 0.3434, 0.775], ["Se", "1a", 0.3195, 0.3458, 0.3382], ["Se", "1a", 0.3665, 0.9815, 0.6095], ["Se", "1a", 0.6574, 0.7564, 0.5526], ["Se", "1a", 0.6994, 0.3878, 0.8366], ["Se", "1a", 0.8486, 0.4018, 0.3867]], "relaxed_in": "r²SCAN+U+rVV10 (U = 1 eV on V)", "starting_structure": "a measured one from the Crystallography Open Database"}, "ground_state": {"method": "r²SCAN+U+rVV10", "program": "dft", "energy_above_hull_meV_per_atom": 268, "magnetic_order": "ferromagnetic", "kind_of_order_is_decided_in_this_method": false}, "notes_on_the_results": {"notes": ["The anisotropy is not settled, since second variation couldn't be solved, and self-consistent runs alone aren't made for an order of so low a symmetry. The finest k-mesh has 18 points, with a smearing of 0.05 eV.", "The remaining notes are on the crystal's structure and ground state.", "The magnetic order is undecided, since the lowest states are too close to rank with confidence."]}, "run_times": {"this_calculation": ["r²SCAN single point with force-theorem magnetic anisotropy, stopped by an error (55 atoms, 18 k-points, spin-polarised): 3.2 min on 16 vCPUs (AMD EPYC).", "r²SCAN single point (55 atoms, 18 k-points, spin-polarised): 64 s on 16 vCPUs (AMD EPYC).", "pymatgen, Ewald sums of magnetic dipoles: 1 s on 4 vCPUs (AMD EPYC).", "Together these used 69 vCPU-minutes."]}}